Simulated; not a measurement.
{"formula": "CaO", "space_group": "Fm-3m", "property": "the thermal expansion, the Grüneisen parameter, and the volume and bulk modulus when warm", "method": {"name": "quasi-harmonic phonons, starting from the crystal as relaxed in r²SCAN", "program": "The DFT code; the learned potential PET-OMAD; the learned potential PET-MAD; the learned potential PET-OMat", "settings": {"functional": "PBEsol", "axes": false}, "run_in": "PBEsol", "by_quantity": ["bulk modulus: PBEsol, Reuss's bound at 300 K, on the crystal relaxed again in that", "Grüneisen parameter, linear thermal expansion: PBEsol, quasi-harmonic to first order, at 300 K, on the crystal relaxed again in that", "heat capacity: PBEsol, quasi-harmonic to first order, at constant pressure, with the electrons' part, if any, at 300 K, on the crystal relaxed again in that", "mean linear thermal expansion: PBEsol, quasi-harmonic to first order, on the crystal relaxed again in that"], "in_general": "Phonons at a few wavevectors are calculated with the crystal pulled and pushed, after relaxing it in the chosen functional. Grüneisen's relation gives the expansion, at the volume of 0 K. Further anharmonicity and magnetic disorder are left out. For 50 simple crystals at 300 K, PBEsol and r²SCAN were typically 5–10% off measurement, and one time in ten a quarter off (Adachi, 2009; Corruccini and Gniewek, 1961; others). The DFT code gives the forces and stresses. Our own scripts take the compliance and the phonons by finite differences, and sum over the modes. Learned potentials, on structures that they relaxed, usually guide the choice of wavevectors and swelling.", "caveats": ["Learned potentials only chose its wavevectors and screened its stability.", "Here the full approximation takes each frequency as a straight line in the strain. In our test on seven cubic crystals, a fifth to a third of its rise over the first-order value came from that simplification.", "This first-order formula was chosen here over the full quasi-harmonic one because it matched measured expansions better, and this crystal may have been among those compared."]}, "caution": "Some of these results are doubtful; see the notes after them.", "values": {"mean_linear_thermal_expansion_at_300_K_by_PBEsol_in_10⁻⁶/K": 12.4, "mean_linear_thermal_expansion_from_300_to_1000_K_by_PBEsol_in_10⁻⁶/K": 13.8, "mean_Grüneisen_parameter_at_300_K_by_PBEsol": 1.62, "thermal_pressure_coefficient_at_300_K_by_PBEsol_in_MPa/K": 4.17, "Reuss_bulk_modulus_at_300_K_by_PBEsol_in_GPa": "109.2 (and 115.5 at 0 K without vibrations)", "heat_capacity_at_constant_pressure_at_300_K_by_PBEsol_in_J/(K·mol_of_atoms)": 21.6, "volume_at_300_K_with_vibrations_by_PBEsol_in_Å³_per_atom": "13.75 (and 13.54 without them)", "mean_linear_thermal_expansion_at_300_K_in_the_full_quasi-harmonic_approximation_by_PBEsol_in_10⁻⁶/K": 13.2, "share_of_the_positive_part_of_the_expansion_at_300_K_that_modes_with_a_negative_Grüneisen_parameter_cancel_by_PBEsol_in_%": 0}, "structure": {"cell": {"a": 4.795}, "sites": [["Ca", "4a", 0, 0, 0], ["O", "4b", 0.5, 0.5, 0.5]], "relaxed_in": "r²SCAN", "starting_structure": "a measured one from the Crystallography Open Database"}, "notes_on_the_results": {"notes": ["Thermal expansion, quasi-harmonic to first order, in the DFT code with PBEsol, after relaxing the crystal again in that method, to 13.54 Å³ per atom. The phonons are frozen waves at 5 special wavevectors, in supercells of up to 8 atoms, with the crystal pulled and pushed by up to 0.8%. The wavevectors were chosen by the learned potentials PET-OMAD and PET-MAD, which give 12.2 and 12.5 × 10⁻⁶/K for the mean coefficient, on structures that the potentials relaxed and DFT didn't. In our tests such a set typically missed a denser one's mean coefficient by 1%, and one time in ten by 4%.", "At 300 K the mean linear coefficient is 12.4 × 10⁻⁶/K. The mean coefficient is 4.9 at 100 K, 10.4 at 200 K, 13.3 at 400 K, 13.7 at 500 K, 14.1 at 700 K, 14.3 at 1000 K and 14.4 at 1300 K, and averages 13.8 from 300 to 1000 K. The modes and the stiffness are kept as at 0 K, so a real crystal's coefficient usually rises further when hot.", "At 300 K the coefficient is the mean Grüneisen parameter, 1.62, times the heat capacity, 2.58 J/(K cm³), over three times the bulk modulus, 111.9 GPa by Reuss's bound, all at the volume that zero-point motion gives at 0 K. The first two multiply to the thermal pressure coefficient, by which the pressure rises at fixed volume: 4.17 MPa/K. The full quasi-harmonic approximation, which lets the crystal soften as it swells, gives 13.2 × 10⁻⁶/K, and in insulators tends to overshoot. Here the full approximation takes each frequency as a straight line in the strain. In our test on seven cubic crystals, a fifth to a third of its rise over the first-order value came from that simplification.", "The lowest third of the modes, at 189 cm⁻¹ on average and with 91% of their kinetic energy on Ca, have a Grüneisen parameter of 1.50, and add 4.2 × 10⁻⁶/K to the mean coefficient. For the middle third (286 cm⁻¹, 55% on O) those are 2.01 and 5.2, and for the highest (382 cm⁻¹, 86% on O) 1.32 and 3.0. In our test, a finer set of wavevectors typically moved such a parameter by under 0.1, but by up to 0.4, and a frequency by up to 6%. No mode at these wavevectors has a negative Grüneisen parameter.", "Zero-point motion changes the static crystal's volume by +0.86%, and warming to 300 K by a further +0.64%, which makes 13.75 Å³ per atom. That takes the bulk modulus from the static crystal's 115.5 GPa to 109.2. The heat capacity at 300 K is 21.2 J/(K·mol of atoms) at constant volume, and 21.6 at constant pressure.", "The calculated modes' frequencies follow, in cm⁻¹ at the volume of 0 K, with each one's Grüneisen parameter under an even pressure in brackets. At q = (1/4, 1/4, 1/4), which stands for 12.5% of the zone: 2 × 127 (2.03), 229 (1.03), 2 × 286 (2.34), 523 (1.10). At q = (1/2, 0, 0), which stands for 12.5% of the zone: 2 × 145 (0.11), 229 (2.48), 2 × 283 (2.62), 480 (0.89). At q = (3/4, 1/4, 1/4), which stands for 37.5% of the zone: 190 (1.32), 222 (1.83), 296 (2.16), 302 (1.92), 325 (1.20), 422 (1.04). At q = (1/2, 1/2, 0), which stands for 25.0% of the zone: 172 (2.55), 219 (0.83), 291 (1.53), 302 (1.90), 311 (2.06), 460 (1.03). At W, which stands for 12.5% of the zone: 237 (1.55), 2 × 261 (1.76), 2 × 338 (1.22), 353 (1.55). Here q is in the reciprocal axes of the conventional cell.", "In DFT the crystal is stable at the wavevectors that were calculated, near the volume that zero-point motion gives it, and hasn't been tested elsewhere. It is stable throughout the zone in the learned potentials PET-OMAD, PET-MAD and PET-OMat, on structures that the potentials relaxed and DFT didn't. Left out are defects, melting and other changes of phase, and any anharmonicity beyond the modes' shift with strain."], "on_the_method": {"caveats": ["The wavevectors were chosen by the learned potentials PET-OMAD and PET-MAD, which give 12.2 and 12.5 × 10⁻⁶/K for the mean coefficient, on structures that the potentials relaxed and DFT didn't. In our tests such a set typically missed a denser one's mean coefficient by 1%, and one time in ten by 4%.", "For the middle third (286 cm⁻¹, 55% on O) those are 2.01 and 5.2, and for the highest (382 cm⁻¹, 86% on O) 1.32 and 3.0. In our test, a finer set of wavevectors typically moved such a parameter by under 0.1, but by up to 0.4, and a frequency by up to 6%."]}}, "run_times": {"this_calculation": ["PBEsol single point, 20 runs: from 1 s (2 atoms, 11×11×11 k-mesh) to 13 s (8 atoms, 100 k-points) on 4 vCPUs (Intel Xeon), summing to 1.8 min.", "PBEsol relaxation (2 atoms, 7×7×7 k-mesh, 4 steps): 3 s on 4 vCPUs (Intel Xeon).", "The learned potential PET-OMAD, relaxation, and quasi-harmonic phonons in supercells (2-atom unit cell): 27 s on 4 vCPUs (AMD EPYC).", "The learned potential PET-MAD, relaxation, and quasi-harmonic phonons in supercells (2-atom unit cell): 35 s on 4 vCPUs (AMD EPYC).", "The learned potential PET-OMat, relaxation, and quasi-harmonic phonons in supercells (2-atom unit cell): 27 s on 4 vCPUs (AMD EPYC).", "Together these used 13 vCPU-minutes."]}}